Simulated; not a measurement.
{"material": "amorphous SiO₂/largely crystalline HfO₂ with an oxide layer of 75% Ce and 25% V", "family": "dipole layers between amorphous silica and largely crystalline hafnia", "design": {"dopant": "V", "codopant": "Ce", "share": 75}, "added_cations_1e14_per_cm2": {"Ce": 5.44, "V": 1.81}, "method": "Learned potentials made this structure. NEP89 quenched the two films, and PET-MAD relaxed them, and then, with every mass set to 25 u, melted the middle of the stack at 5000 K, held it at 3200 K for 4.5 ps, cooled it to 1400 K in 9 ps and then to 100 K, and relaxed it. r²SCAN at 500 eV (PAW, Γ point, dipole correction) then relaxed it for up to 12 steps, towards 0.12 eV/Å. Atoms tagged 0 stayed where the potentials put them, and those tagged 2 moved as one body. The undoped stacks' and crystalline oxides' values were calculated beforehand in the DFT code, with the same PAW files. A threshold shift is the vacuum step of a blank, which is the same stack with a layer of HfO₂, less this stack's.", "check_against_measurements": "This method missed its check: for six elements, differences between mean shifts were 0.32 V off, where 0.25 was allowed and predicting no change gives 0.44. That supports a large change's direction, and not its size. The other quantities are unchecked. No measured shift was compared for Ce. No measured shift was compared for V.", "limits": "There is no silicon channel, gate metal or fixed charge, and the layer was put at the interface by hand. The potentials have no explicit long-range electrostatics. PET-MAD's energies favour large dipoles more than r²SCAN's do, so it probably exaggerates differences between layers. The slab's free faces can set its gap. The melt's height is fixed by an assumed volume for each oxide, which the added thickness mostly repeats.", "note": "This is one small glass. Its step scatters from glass to glass by 0.6 to 1.2 V, depending on the layer, so only the mean of many is a prediction. A state's shares are as the DFT code divides it among the atoms, and another division would give other shares.", "zero_of_the_shifts": "The blank only adds HfO₂ to HfO₂, which should shift nothing, yet its vacuum step lies 0.26 ± 0.05 V from that of the stack with no layer, for an unknown cause. So the zero of these shifts is unsure by about that much, and those from the blank were mostly more negative than the measured ones.", "threshold_shift_of_all_cells_V": {"mean": -0.461, "standard_error": 0.061, "cells": 122, "mean_from_the_stack_with_no_layer": -0.198}, "r2SCAN": {"vacuum_step_hafnia_less_silica_eV": -1.974, "slab_gap_eV": 1.274, "highest_filled_state_shares": {"O": 0.92, "Si": 0.03, "Hf": 0.0, "Ce": 0.05, "V": 0.0}, "lowest_empty_state_shares": {"O": 0.05, "Si": 0.0, "Hf": 0.0, "Ce": 0.95, "V": 0.0}, "threshold_shift_V": 1.178, "largest_force_left_eV_per_angstrom": 0.1, "dopants": {"Ce": {"effective_coordination_number": 4.63, "oxygen_bond_angstrom": 2.197, "share_of_its_oxygens_on_Si": 0.16, "share_of_its_oxygens_on_Hf": 0.56}, "V": {"effective_coordination_number": 3.85, "oxygen_bond_angstrom": 1.705, "share_of_its_oxygens_on_Si": 0.12, "share_of_its_oxygens_on_Hf": 0.38}}, "Si_O_Si_bridges": 45, "oxygens_on_one_Si": 6, "O_O_bonds": 0}, "structure_from_the_learned_potentials": {"cell_angstrom": [10.5, 10.5, 30.0], "elements": "O Si O O Si O O O Si O O O Si Si O O Si O O Si Si Si O O O O O O O Si Si O O Si O Si Si O Si O O O O O O O Si O O Si O Si O Si O Si O O O Si O O O Si O O Si Si O O O O O O Hf O O Hf O Hf O Hf O O Hf O O O O O O Hf O O Hf Hf O O Hf O Hf O O O O O O Hf Hf Hf O Hf O Hf Hf O Hf O O O O Hf O O O Hf Hf O O Hf O O O Hf O O Hf O O O Hf O O O O O O O O Ce Ce O V V O Ce O O O O Ce Ce O O O O O Ce O", "tags": "1110100111100111100000000110110111001101000010001111101001101001000010112221222212112121221121211111221121111122211211221122122112221211122212211111111111111111111111111", "positions_angstrom": [[10.408, 7.746, 12.638], [9.35, 2.32, 12.961], [5.98, 6.197, 9.317], [5.727, 4.44, 7.539], [3.424, 8.755, 11.386], [9.86, 3.636, 6.14], [4.069, 10.345, 7.878], [9.082, 9.7, 10.666], [3.391, 1.615, 13.462], [6.942, 3.946, 9.98], [9.327, 4.792, 11.004], [3.89, 1.062, 5.536], [5.192, 7.603, 6.324], [5.442, 0.653, 11.511], [1.142, 5.501, 12.486], [3.283, 5.679, 9.257], [1.678, 5.865, 9.413], [2.062, 2.992, 5.888], [9.553, 6.292, 6.298], [6.739, 4.906, 8.697], [4.602, 10.347, 6.333], [10.162, 10.208, 6.766], [0.714, 2.523, 8.076], [4.682, 3.587, 5.452], [3.867, 2.398, 7.794], [0.178, 3.133, 12.465], [2.243, 1.315, 12.374], [0.279, 1.008, 5.968], [9.039, 2.464, 9.548], [8.421, 8.564, 9.669], [3.622, 2.554, 6.175], [1.29, 7.049, 10.448], [2.975, 1.357, 9.824], [8.405, 10.233, 12.047], [6.201, 0.14, 6.501], [4.479, 6.776, 9.167], [1.254, 7.095, 12.089], [0.539, 1.251, 10.476], [4.22, 1.172, 8.82], [2.172, 9.636, 10.834], [7.399, 4.626, 5.564], [4.439, 8.884, 5.626], [8.222, 4.952, 8.011], [5.248, 6.187, 5.529], [5.42, 1.105, 9.91], [1.017, 6.368, 8.005], [5.783, 4.693, 5.947], [9.318, 7.638, 8.633], [0.114, 10.314, 16.834], [0.368, 4.453, 11.53], [7.169, 4.226, 16.02], [1.984, 0.737, 10.903], [10.154, 4.182, 16.428], [8.778, 4.847, 6.464], [7.002, 0.468, 11.734], [7.301, 9.563, 7.003], [8.658, 9.953, 6.224], [1.175, 4.453, 10.101], [2.703, 7.779, 12.49], [10.303, 7.266, 7.389], [8.104, 2.854, 12.06], [10.142, 0.188, 8.32], [4.367, 7.405, 7.694], [8.356, 3.504, 10.602], [7.586, 9.566, 8.606], [0.325, 8.695, 6.735], [10.347, 1.604, 9.087], [0.586, 2.57, 6.46], [3.318, 0.449, 14.584], [6.732, 8.081, 6.601], [9.473, 0.742, 12.735], [4.2, 7.89, 10.275], [8.817, 9.518, 22.534], [5.318, 6.795, 22.733], [1.819, 8.269, 24.119], [6.891, 1.297, 16.94], [3.56, 1.873, 24.543], [0.065, 0.432, 23.013], [5.311, 4.265, 22.536], [0.065, 5.681, 23.02], [5.446, 5.413, 18.799], [5.32, 8.268, 24.124], [1.77, 5.34, 18.807], [8.69, 2.726, 18.673], [7.066, 0.431, 23.02], [9.024, 5.197, 14.168], [7.064, 1.87, 24.548], [5.346, 2.714, 18.662], [0.068, 9.564, 24.486], [1.816, 6.794, 22.731], [6.888, 7.353, 17.279], [8.827, 4.006, 20.368], [1.814, 1.545, 22.727], [0.538, 7.367, 17.334], [8.812, 3.017, 24.124], [1.686, 9.506, 20.413], [3.189, 2.992, 14.299], [4.309, 4.274, 16.36], [2.172, 0.208, 16.234], [7.004, 5.418, 20.889], [1.812, 3.016, 24.12], [7.071, 9.564, 24.496], [2.038, 8.755, 15.529], [3.612, 2.849, 20.59], [3.567, 7.125, 24.543], [8.65, 0.08, 18.738], [3.546, 10.462, 20.834], [5.365, 4.043, 20.361], [3.64, 1.429, 19.088], [3.591, 6.472, 19.036], [0.064, 1.87, 24.544], [3.566, 5.681, 23.018], [8.817, 6.795, 22.732], [7.067, 1.463, 19.043], [1.816, 3.975, 20.343], [8.815, 1.548, 22.731], [0.129, 6.719, 19.298], [7.176, 8.214, 20.622], [3.57, 9.567, 24.494], [0.069, 7.122, 24.547], [0.146, 5.404, 20.899], [8.862, 9.387, 20.397], [5.323, 9.515, 22.538], [5.316, 1.544, 22.734], [3.596, 5.403, 20.817], [8.819, 8.268, 24.121], [7.065, 5.68, 23.021], [1.184, 1.934, 16.087], [8.957, 7.756, 15.231], [3.565, 0.431, 23.017], [7.055, 4.313, 24.498], [1.822, 9.516, 22.533], [0.055, 0.224, 20.754], [5.312, 3.019, 24.122], [4.974, 7.832, 19.499], [0.075, 2.926, 20.383], [5.479, 9.433, 20.486], [8.806, 4.267, 22.54], [7.07, 7.121, 24.548], [1.812, 4.266, 22.537], [7.108, 6.744, 19.223], [0.058, 4.313, 24.494], [3.561, 4.316, 24.494], [7.139, 0.232, 20.868], [7.058, 2.898, 20.574], [2.174, 7.79, 19.568], [9.01, 2.544, 14.534], [8.839, 5.528, 19.047], [5.357, 0.192, 18.982], [8.969, 8.887, 16.732], [8.342, 7.138, 12.931], [3.698, 1.342, 17.032], [8.844, 4.099, 15.376], [1.916, 7.259, 16.276], [1.981, 2.73, 18.626], [2.098, 3.797, 16.03], [8.933, 7.976, 18.833], [4.828, 1.702, 12.625], [3.499, 6.969, 17.025], [0.034, 8.204, 20.69], [0.012, 1.566, 18.437], [5.759, 6.128, 15.954], [4.572, 9.807, 11.845], [1.73, 5.955, 15.255], [7.992, 9.152, 13.164], [2.032, 0.069, 18.644], [7.804, 7.555, 10.785], [5.484, 2.483, 16.213], [6.348, 6.622, 14.167]]}, "structure_after_r2SCAN": {"cell_angstrom": [10.5, 10.5, 30.0], "elements": "O Si O O Si O O O Si O O O Si Si O O Si O O Si Si Si O O O O O O O Si Si O O Si O Si Si O Si O O O O O O O Si O O Si O Si O Si O Si O O O Si O O O Si O O Si Si O O O O O O Hf O O Hf O Hf O Hf O O Hf O O O O O O Hf O O Hf Hf O O Hf O Hf O O O O O O Hf Hf Hf O Hf O Hf Hf O Hf O O O O Hf O O O Hf Hf O O Hf O O O Hf O O Hf O O O Hf O O O O O O O O Ce Ce O V V O Ce O O O O Ce Ce O O O O O Ce O", "tags": "1110100111100111100000000110110111001101000010001111101001101001000010112221222212112121221121211111221121111122211211221122122112221211122212211111111111111111111111111", "positions_angstrom": [[10.587, 7.908, 12.585], [9.46, 2.329, 12.921], [5.982, 6.193, 9.321], [5.727, 4.44, 7.539], [3.525, 8.792, 11.384], [9.86, 3.636, 6.14], [4.069, 10.345, 7.878], [9.157, 9.674, 10.654], [3.594, 1.717, 13.321], [6.954, 3.943, 9.988], [9.33, 4.828, 10.996], [3.89, 1.062, 5.536], [5.192, 7.603, 6.324], [5.564, 0.657, 11.403], [1.137, 5.569, 12.435], [3.306, 5.666, 9.258], [1.707, 5.886, 9.388], [2.062, 2.992, 5.888], [9.553, 6.292, 6.298], [6.739, 4.906, 8.697], [4.602, 10.347, 6.333], [10.162, 10.208, 6.766], [0.714, 2.523, 8.076], [4.682, 3.587, 5.452], [3.867, 2.398, 7.794], [0.248, 3.151, 12.369], [2.325, 1.458, 12.364], [0.279, 1.008, 5.968], [9.052, 2.461, 9.585], [8.444, 8.585, 9.644], [3.622, 2.554, 6.175], [1.379, 7.099, 10.407], [3.031, 1.379, 9.861], [8.5, 10.214, 12.038], [6.201, 0.14, 6.501], [4.479, 6.776, 9.167], [1.375, 7.15, 12.042], [0.577, 1.238, 10.459], [4.22, 1.172, 8.82], [2.242, 9.689, 10.942], [7.399, 4.626, 5.564], [4.439, 8.884, 5.626], [8.222, 4.952, 8.011], [5.248, 6.187, 5.529], [5.499, 1.079, 9.813], [1.017, 6.368, 8.005], [5.783, 4.693, 5.947], [9.318, 7.638, 8.633], [0.682, 10.232, 16.659], [0.388, 4.5, 11.485], [7.676, 4.308, 16.041], [2.025, 0.787, 10.936], [10.73, 4.235, 16.234], [8.778, 4.847, 6.464], [7.113, 0.457, 11.683], [7.301, 9.563, 7.003], [8.658, 9.953, 6.224], [1.176, 4.49, 10.063], [2.85, 7.751, 12.457], [10.303, 7.266, 7.389], [8.162, 2.884, 12.102], [10.142, 0.188, 8.32], [4.367, 7.405, 7.694], [8.368, 3.518, 10.617], [7.586, 9.566, 8.606], [0.325, 8.695, 6.735], [10.347, 1.604, 9.087], [0.586, 2.57, 6.46], [3.638, 0.497, 14.37], [6.732, 8.081, 6.601], [9.56, 0.75, 12.708], [4.23, 7.937, 10.228], [9.473, 9.534, 22.267], [5.974, 6.811, 22.466], [2.474, 8.285, 23.852], [7.489, 1.34, 16.69], [4.216, 1.89, 24.276], [0.72, 0.449, 22.746], [5.967, 4.282, 22.269], [0.72, 5.698, 22.752], [6.067, 5.442, 18.537], [5.976, 8.284, 23.856], [2.414, 5.322, 18.518], [9.32, 2.74, 18.424], [7.722, 0.447, 22.753], [9.362, 5.159, 14.055], [7.719, 1.887, 24.281], [5.954, 2.728, 18.415], [0.724, 9.58, 24.219], [2.472, 6.811, 22.464], [7.373, 7.47, 17.119], [9.458, 4.024, 20.103], [2.47, 1.561, 22.46], [1.138, 7.327, 17.059], [9.468, 3.034, 23.857], [2.327, 9.501, 20.161], [3.468, 3.074, 14.199], [4.856, 4.264, 16.191], [2.698, 0.18, 16.082], [7.643, 5.432, 20.629], [2.468, 3.033, 23.853], [7.727, 9.581, 24.229], [2.617, 8.742, 15.29], [4.259, 2.854, 20.358], [4.223, 7.141, 24.276], [9.238, 0.095, 18.477], [4.189, 10.485, 20.571], [5.996, 4.056, 20.098], [4.276, 1.433, 18.844], [4.216, 6.492, 18.817], [0.72, 1.886, 24.277], [4.221, 5.698, 22.751], [9.472, 6.811, 22.465], [7.687, 1.488, 18.78], [2.455, 3.983, 20.091], [9.47, 1.564, 22.463], [0.755, 6.74, 19.028], [7.814, 8.241, 20.368], [4.226, 9.583, 24.227], [0.725, 7.138, 24.28], [0.802, 5.423, 20.626], [9.492, 9.398, 20.125], [5.979, 9.532, 22.271], [5.972, 1.56, 22.467], [4.222, 5.408, 20.564], [9.474, 8.285, 23.853], [7.721, 5.696, 22.754], [1.679, 1.909, 16.082], [9.32, 7.589, 15.106], [4.221, 0.447, 22.75], [7.711, 4.329, 24.23], [2.478, 9.532, 22.266], [0.702, 0.238, 20.462], [5.968, 3.035, 23.855], [5.561, 7.835, 19.349], [0.702, 2.943, 20.13], [6.117, 9.463, 20.231], [9.462, 4.284, 22.272], [7.725, 7.137, 24.281], [2.468, 4.282, 22.27], [7.747, 6.769, 18.991], [0.713, 4.329, 24.226], [4.216, 4.332, 24.227], [7.784, 0.26, 20.607], [7.684, 2.919, 20.316], [2.772, 7.788, 19.306], [9.261, 2.548, 14.527], [9.469, 5.547, 18.791], [5.996, 0.199, 18.711], [9.454, 8.902, 16.443], [8.558, 7.122, 12.798], [4.305, 1.32, 16.781], [9.302, 4.137, 15.32], [2.523, 7.249, 16.031], [2.629, 2.733, 18.415], [2.587, 3.83, 16.02], [9.558, 7.992, 18.56], [4.969, 1.795, 12.423], [4.104, 6.999, 16.821], [0.659, 8.222, 20.427], [0.612, 1.52, 18.235], [6.243, 6.156, 15.856], [4.703, 9.825, 11.806], [2.386, 5.928, 15.027], [8.13, 9.147, 13.186], [2.662, 0.061, 18.398], [7.813, 7.586, 10.756], [6.048, 2.496, 15.978], [6.676, 6.527, 13.989]]}, "run_times": ["melt and quench of 2 cells with the learned potential PET-MAD, 64 runs (169 atoms): 2,076 to 7,426 s each on 4 vCPUs (AMD EPYC, Intel Xeon).", "r²SCAN relaxation, 126 runs (169 atoms): 527 to 4,284 s each on 16 vCPUs (AMD EPYC, Intel Xeon).", "HSE06 single point, 4 runs (169 atoms): 1,064 to 1,341 s each on 16 vCPUs (AMD EPYC, Intel Xeon).", "r²SCAN relaxation, with no result as it passed its time limit: 21,604 s on 16 vCPUs (Intel Xeon)."]}